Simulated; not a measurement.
{"formula": "Tl2CeUO6", "space_group": "Fm-3m", "property": "refractive index and optical absorption", "method": {"name": "r²SCAN by independent particles, moved to HSE06's gap, without excitons, local fields, phonons or spin–orbit coupling", "program": "dft", "known_error": "In our tests on 54 crystals with direct gaps over 1.2 eV, it missed the refractive index measured below the gap by 3% on average, while Abbe numbers were about a quarter too high, and absorption near the edge was often only half the measured."}, "notes": ["The onsets share the error of HSE06's gap. In our three tests on gaps that end in an empty f level, HSE06 without spin–orbit coupling lay 0 to 1.1 eV above the measured optical gap.", "The remaining notes are on the crystal's structure and ground state.", "Where empty 5f levels set the gap, that in r²SCAN can be far narrower than a hybrid functional's, and we haven't tested it against measurement.", "With spin–orbit coupling a gap in r²SCAN is usually too narrow, so it needn't be nearer the real one than the gap without."], "caution": "Some of these results are doubtful; see the notes after them.", "values": {"refractive_index_at_long_wavelengths": 2.39, "electronic_permittivity": 5.7, "refractive_index_at_589_nm": 2.52, "abbe_number": null, "onset_of_direct_absorption_at_1_per_μm_eV": 3.01, "onset_above_band_gap_eV": 0.27, "onset_of_direct_absorption_at_10_per_μm_eV": 3.66, "direct_absorption_at_589_nm_per_μm": 0, "efficiency_of_an_ideal_solar_cell_0.5_μm_thick_by_direct_absorption_percent": 4.5}, "structure": {"cell": {"a": 8.7}, "sites": [["Tl", "8c", 0.25, 0.25, 0.25], ["Ce", "4a", 0, 0, 0], ["U", "4b", 0.5, 0.5, 0.5], ["O", "24e", 0.2599, 0, 0]], "relaxed_in": "r²SCAN", "starting_structure": "a calculated one from the Alexandria database"}, "ground_state": {"method": "r²SCAN", "program": "dft", "energy_above_hull_meV_per_atom": 53, "magnetic_order": "none"}, "notes_on_the_results": {"notes": ["Every transition is moved up by 1.18 eV, which makes the least direct gap 2.73 eV, as in HSE06. That is also its band gap.", "The transition across r²SCAN's least direct gap, at X, is forbidden or nearly so: its Kane energy 2|p|²/m is under 0.01 eV. The first transition at that point whose mean Kane energy is 1 eV or more lies 2.20 eV higher.", "Up to 10 eV, the mean ε₂, smoothed by 0.1 eV, has peaks of 5.1 at 3.9 eV, 4.6 at 4.8 eV, 9.3 at 7.4 eV and 5.4 at 9.4 eV.", "The index rises by 0.1230 from 656 to 486 nm, for an Abbe number of 12.4, which doesn't count, since the crystal absorbs at or near those wavelengths.", "Sunlight (AM1.5G) offers 3.7 mA/cm² above the band gap of 2.73 eV, of which a film 500 nm thick on a mirror, with no reflection at its front, absorbs 2.0. With only the radiative loss of a perfect absorber with that gap, a film's efficiency would be 4.5%.", "With an empty 5f shell, the real absorption can begin far under HSE06's gap. UO₃'s begins about 1 eV under it (Wei et al., Chem. Sci. 16, 6744, 2025), and uranyl salts absorb from 2.5 eV (Skrodzki et al., Sci. Rep. 8, 11629, 2018), though our HSE06 gives UO₂F₂ a gap of 5.0 eV. If p, d or f levels of Tl and uranium form a band edge, spin–orbit coupling mixes them, which can brighten a weak or forbidden transition, though not one that parity forbids. r²SCAN misplaces the f levels of Ce and uranium, so the transitions from or to them are unreliable.", "Spin–orbit coupling, which is left out, narrows the least direct gap by 0.27 eV, and may move the onsets by as much."]}, "run_times": {"this_property": ["HSE06 single point (10 atoms, 4×4×4 k-mesh): 21 s on 16 vCPUs (Intel Xeon).", "r²SCAN single point with independent-particle optics (10 atoms, 5×5×5 k-mesh, 102 bands, k·p interpolation between the k-points): 41 s on 4 vCPUs (Intel Xeon).", "r²SCAN single point with independent-particle optics (10 atoms, 5×5×5 k-mesh, 1 k-point for the optics, 40 empty bands): 13 s on 4 vCPUs (Intel Xeon).", "Together these used 9.2 vCPU-minutes."]}}